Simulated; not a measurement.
{"formula": "Ba2MnAs2", "space_group": "Ibam", "property": "a calculation that gave no result", "of": {"calculation": "the electrons' response", "settings": {"functional": "hse06"}}, "method": {"name": "the electrons' response in HSE06, for the crystal as relaxed in r²SCAN+rVV10", "program": "dft"}, "notes": ["The remaining notes are on the crystal's structure and ground state.", "Without a U, the gap in r²SCAN+rVV10 of a compound with moments on an open d shell can be several times too narrow.", "r²SCAN+rVV10 can choose the wrong magnetic order, or give one to a crystal that really has none."], "structure": {"cell": {"a": 6.999, "b": 13.451, "c": 6.474}, "sites": [["Ba", "8j", 0.1846, 0.3579, 0], ["Mn", "4a", 0, 0, 0.25], ["As", "8j", 0.2025, 0.1069, 0]], "relaxed_in": "r²SCAN+rVV10", "starting_structure": "a calculated one from the Alexandria database"}, "ground_state": {"method": "r²SCAN+rVV10", "program": "dft", "energy_above_hull_meV_per_atom": 0, "magnetic_order": "antiferromagnetic"}, "notes_on_the_results": {"notes": ["It was stopped before it finished."]}, "run_times": {"this_calculation": ["HSE06 single point (20 atoms, 25 k-points, spin-polarised): 2.1 min on 16 vCPUs (Intel Xeon).", "HSE06 DFPT permittivity and Born charges with their ground state, unfinished (20 atoms, 25 k-points, spin-polarised): 10 h on 32 vCPUs (Intel Xeon).", "Together these used 321 vCPU-hours."]}}